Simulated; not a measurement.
{"formula": "Np2Se5", "space_group": "P4_2/nmc", "property": "electric field gradients and quadrupole couplings", "method": {"name": "r²SCAN", "program": "dft", "known_error": "In our tests on 74 crystals, none a known magnet or with a U, 83 quadrupole couplings lay typically 10% from the measured ones, but small ones can be far off, and in four salts with nearly degenerate d orbitals Fe's Mössbauer splittings were mostly 1.6 to 3 times too large."}, "notes": ["The gradients are for atoms at rest. Vzz is the tensor's principal value of largest size. A site's number counts its element's sites in the structure's order.", "Spin–orbit coupling is left out, which can move the gradients at and beside Np. In our tests it moved some heavy elements' by next to nothing, and Bi's in Bi₂Se₃ by over half.", "The gradients are those of the magnetic state, whose order, uneven filling of the orbitals or slight distortion can give a site a gradient or an asymmetry that the structure's symmetry forbids. Where it makes a site's atoms differ, the largest is given.", "The remaining notes are on the crystal's structure and ground state.", "A partly filled 5f shell has several states in r²SCAN, and a calculation can end in one that is up to 0.1 eV per atom above the lowest, with another gap and another ranking of the magnetic orders.", "The ground state's moments on neptunium are the spins alone, without the orbital moments that spin–orbit coupling brings. The real moments on neptunium, and their order, may be quite different, or they may vanish.", "r²SCAN puts the filled 5f levels of neptunium too high and the empty ones too low, which can close a gap, and then makes its magnetic order unreliable.", "r²SCAN can give a metal moments that are too large, or that the real one lacks, and can choose the wrong order."], "caution": "The crystal's structure or ground state is in some doubt; see the notes after the results.", "values": {"sites": {"Np": {"Vzz_1e21_V_per_m2": null}, "Se1": {"Vzz_1e21_V_per_m2": 1.71, "asymmetry": 0.0, "Vzz_axis": "along c"}, "Se2": {"Vzz_1e21_V_per_m2": 42.3, "asymmetry": 0.04, "Vzz_axis": "at right angles to c (towards a neighbouring Se)"}}}, "structure": {"origin_choice": 2, "cell": {"a": 5.489, "c": 10.925}, "sites": [["Np", "4d", 0.25, 0.25, 0.1493], ["Se", "2a", 0.75, 0.25, 0.75], ["Se", "8g", 0.25, 0.508, 0.8969]], "relaxed_in": "r²SCAN", "starting_structure": "a measured one from the Crystallography Open Database"}, "ground_state": {"method": "r²SCAN", "program": "dft", "energy_above_hull_meV_per_atom": 13, "magnetic_order": "ferromagnetic", "kind_of_order_is_decided_in_this_method": false}, "notes_on_the_results": {"notes": ["In 10²¹ V/m², Vzz comes out as +7.4 (asymmetry 0.28) at Np. That isn't given as a value, since the f shell may be partly filled, and this calculation can't be relied on for which of its orbitals are filled.", "By Löwdin's projections, Se1's p orbital along the axis of Vzz holds 1.51 electrons, and the two across it 1.47 each on average; Se2's p orbital along the axis of Vzz holds 1.15 electrons, and the two across it 1.58 each on average. These counts move charge from anions to cations, so they compare only between sites with like neighbours, and to about 0.03 electron. In our tests such counts followed large changes of a gradient, but not always those of about 10%.", "The remaining notes are on the crystal's structure and ground state.", "The magnetic order is undecided, since the states that were compared may fill their orbitals differently."]}, "run_times": {"this_property": ["r²SCAN single point with electric field gradients, 2 runs (14 atoms, spin-polarised): 44 s (294 k-points) and 81 s (576 k-points) on 16 vCPUs (AMD EPYC).", "r²SCAN single point (14 atoms, 294 k-points, spin-polarised): 51 s on 16 vCPUs (AMD EPYC).", "Together these used 47 vCPU-minutes."]}}